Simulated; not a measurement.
{"formula": "CsCrPuCl6", "space_group": "C2", "property": "relaxed structure and formation energy", "method": {"name": "r²SCAN+U+rVV10 (U = 1 eV on Cr)", "program": "dft", "known_error": "On oxides and halides with a U in our tests, it missed measured formation enthalpies by 0.03 eV per atom and volumes by 2% on average."}, "notes": ["A learned potential took the relaxation's first steps, and DFT finished it. No distortion of lower symmetry was looked for, except any that an order of spins or orbitals brings, so the crystal may be unstable against one.", "The values with spin–orbit coupling rest on a further run, with no atom moved and the spins started along c. All the others leave it out. With Pa to Cm we haven't tested the coupling's effect on the formation energy against measurement, and it can differ much between functionals and between programs.", "The hull is built from a list of measured and predicted phases of these elements, in the same method. Most of those were relaxed by a learned potential and then loosely by DFT, which in a few left the potential's cell as it was.", "The energies of the metals with a U, and of O₂, F₂ and Cl₂, each have a shift that is fitted to measured formation enthalpies.", "The density takes Pu's mass number as 244.", "A label such as Cl1 counts that element's sites, in the structure's order.", "Our list of phases has no other structure of this formula, so none was compared.", "A partly filled 5f shell has several states in r²SCAN, and a calculation can end in one that is up to 0.1 eV per atom above the lowest, with another gap and another ranking of the magnetic orders.", "The moments on plutonium are the spins alone, without the orbital moment, which opposes the spin and is usually as large or larger. The real moments on plutonium, and their order, may be quite different, or they may vanish. With five 5f electrons plutonium's real moment is about 1 μB at most, and with six it is zero, so a larger spin here doesn't mean a larger real moment.", "Plutonium has no stable isotope, so this crystal is radioactive.", "Its gap is called direct or indirect in the zone of the magnetic cell, which is twice as large as the crystal's primitive cell and folds its bands. r²SCAN puts the filled 5f levels of plutonium too high and the empty ones too low, so the real gap may be much wider than r²SCAN's, as it was by 1.5 to 2 eV in our tests of three dioxides.", "r²SCAN+U+rVV10 can choose the wrong magnetic order, or give one to a crystal that really has none.", "With a U, an order of the d orbitals can distort a crystal far more than it really does."], "caution": "Some of these results are doubtful; see the notes after them.", "structure": {"cell": {"a": 7.009, "b": 11.423, "c": 7.658, "beta": 93.68}, "sites": [["Cs", "2a", 0, 0, 0], ["Cr", "2b", 0, 0.6867, 0.5], ["Pu", "2b", 0, 0.3409, 0.5], ["Cl", "4c", 0.137, 0.5355, 0.6851], ["Cl", "4c", 0.1728, 0.8325, 0.6757], ["Cl", "4c", 0.1975, 0.2021, 0.7269]], "relaxed_in": "r²SCAN+U+rVV10 (U = 1 eV on Cr)", "before_relaxation": {"source": "a calculated one from the Alexandria database", "space_group": "P312", "cell": {"a": 6.87, "c": 7.749}, "sites": [["Cs", "1a", 0, 0, 0], ["Cr", "1d", "1/3", "2/3", 0.5], ["Pu", "1f", "2/3", "1/3", 0.5], ["Cl", "6l", 0.0283, 0.3853, 0.6883]]}}, "values": {"formation_energy_eV_per_atom": -2.006, "energy_above_hull_meV_per_atom": 74, "band_gap_eV": 1.04, "gap_is_direct": true, "least_direct_gap_eV": 1.04, "density_g_per_cm3": 3.48, "volume_Å3_per_atom": 33.99, "magnetic_order": "antiferromagnetic", "kind_of_order_is_decided_in_this_method": true, "net_moment_μB_per_formula_unit": 0.0, "formation_energy_with_spin_orbit_eV_per_atom": -1.994, "band_gap_with_spin_orbit_eV": 0.99, "dimensions_of_bonding": 3, "is_polar": true, "nearest_neighbours_Å": {"Cr–Cl": 2.4, "Pu–Cl": 2.67, "Cs–Cl": 3.42}, "neighbours": {"Cs": "6 Cl (4 at 3.42 and 2 at 3.46 Å) [CsCl₆ octahedron, angles 76 to 112°]", "Cr": "6 Cl (2 at 2.40, 2 at 2.42 and 2 at 2.83 Å) [CrCl₆ octahedron, uneven bonds, angles 86 to 97°]", "Pu": "6 Cl (2 at 2.67, 2 at 2.73 and 2 at 2.77 Å) [PuCl₆ octahedron, angles 74 to 107°]", "Cl1": "1 Cr at 2.40 Å, 1 Pu at 2.77 Å and 1 Cs at 3.42 Å", "Cl2": "1 Cr at 2.42 Å, 1 Pu at 2.73 Å and 1 Cs at 3.42 Å", "Cl3": "1 Pu at 2.67 Å, 1 Cr at 2.83 Å and 1 Cs at 3.46 Å"}, "shortest_distances_of_other_pairs_Å": {"Cr–Pu": 3.92}, "lowest_mixture_of_other_formulas": [{"formula": "CsCrCl3", "space_group": "C2/c", "share_of_atoms": 0.556, "formation_energy_eV_per_atom": -1.8, "structure_is_from": "the Materials Project"}, {"formula": "PuCl3", "space_group": "P6_3/m", "share_of_atoms": 0.444, "formation_energy_eV_per_atom": -2.43, "structure_is_from": "the Materials Project"}], "energy_above_that_mixture_meV_per_atom": 74}, "notes_on_the_results": {"notes": ["The crystal's relaxation began in space group P312 with 9 atoms in the primitive cell, and didn't keep that symmetry.", "Through its 6 Cl, Cr shares edges with 3 Pu. Through its 6 Cl, Pu shares edges with 3 Cr. That count leaves out Cs.", "The formation energy is relative to bcc Cs, Cr's fitted energy, distorted δ-Pu (not its usual form, antiferromagnetic in r²SCAN+rVV10, unlike the real metal) and Cl₂'s fitted energy.", "Occupations of the d shells' natural orbitals, out of 1 for each spin, with U = 1 eV on Cr: Cr, majority 0.99 × 2, 0.98, 0.97, 0.27 and minority 0.17, 0.08, 0.05, 0.04 × 2.", "The electrons with a U may settle in several states, and this is the lowest that a search found in this cell. The orbitals with a U have less symmetry than the starting structure, and the atoms were free to follow."]}, "run_times": {"relaxation_and_ground_state": ["The learned potential PET-OMat, first guess at the structure, which DFT may not use (9 atoms): 7 s on 4 vCPUs (AMD EPYC).", "r²SCAN+U+rVV10 single point, 15 runs (spin-polarised): from 53 s (9 atoms, 32 k-points, light settings) to 4.2 min (9 atoms, 32 k-points) on 4 vCPUs (Intel Xeon), summing to 32 min.", "r²SCAN+U+rVV10 single point, 13 runs (spin-polarised): from 19 s (18 atoms, 18 k-points, light settings) to 3.2 min (18 atoms, 64 k-points) on 16 vCPUs, summing to 13 min.", "r²SCAN+U+rVV10 search for the lowest filling of the orbitals, 3 runs (spin-polarised, light settings): from 56 s (18 atoms, 4 k-points) to 7.9 min (9 atoms, 12 k-points) on 4 vCPUs (Intel Xeon), summing to 16 min.", "r²SCAN+U+rVV10 relaxation, 2 runs (9 atoms, spin-polarised, 10 steps): 4.3 min (60 k-points) and 6.3 min (81 k-points) on 16 vCPUs (Intel Xeon).", "r²SCAN+U+rVV10 single point with band energies, 3 runs (18 atoms, spin-polarised): from 79 s (12 k-points, bands at 14 k-points) to 3.6 min (64 k-points, bands at 68 k-points) on 16 vCPUs (Intel Xeon), summing to 7.6 min.", "r²SCAN+U+rVV10+SOC single point with band energies (18 atoms, 12 k-points, bands at 14 k-points): 4.7 min on 16 vCPUs (Intel Xeon).", "Together these used 13 vCPU-hours."]}}